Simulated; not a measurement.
{"formula": "Cu2(OH)3Cl", "space_group": "P2_1/m", "property": "lattice thermal conductivity", "of": {"temperature_K": 600}, "method": {"name": "the phonons' Boltzmann equation with three-phonon, four-phonon and isotope scattering but none by spins, and wave-like tunnelling between branches, on forces from r²SCAN+rVV10", "program": "The DFT code, phono3py 4.13 and FourPhonon 1.3, with our own scripts for the force constants", "known_error": "In our tests near 300 K, some in PBEsol, crystals that were too anharmonic for this method or had imaginary modes came out at 0.3 to 4 times the measured value."}, "notes": ["The forces are those of the antiferromagnetic state that was calculated, at 0 K. Heat that the spins carry is left out, and so is their scattering of phonons. That scattering would lower the lattice's part, above all where the spins are disordered. In our test at 300 K, MnF₂, MnO and MnTe, and NiO and Fe₂O₃ with a U, came out at 0.7 to 1.4 times their measured conductivities, but Cr₂O₃ at 3.4 times.", "An element's sites are numbered in the order in which the structure lists them.", "Wavevectors q are in the reciprocal axes of the conventional cell.", "The remaining notes are on the crystal's structure and ground state.", "A real form can lie above another if it is made at high pressure or temperature. DFT can also misrank two forms, as r²SCAN puts rutile above anatase, and hcp Co above bcc.", "Without a U, the gap in r²SCAN+rVV10 of a compound with moments on an open d shell can be several times too narrow.", "r²SCAN+rVV10 can choose the wrong magnetic order, or give one to a crystal that really has none."], "caution": "Some of these results are doubtful; see the notes after them.", "structure": {"cell": {"a": 5.606, "b": 6.053, "c": 5.674, "beta": 93.36}, "sites": [["Cu", "2a", 0, 0, 0], ["Cu", "2e", 0.5026, 0.25, 0.9866], ["O", "2e", 0.1241, 0.25, 0.1735], ["O", "4f", 0.3157, 0.5056, 0.8572], ["H", "2e", 0.0692, 0.25, 0.3329], ["H", "4f", 0.3001, 0.5314, 0.6868], ["Cl", "2e", 0.7897, 0.25, 0.6235]], "relaxed_in": "r²SCAN+rVV10", "starting_structure": "a measured one from the Crystallography Open Database"}, "values": {"conductivity_W_per_m_K": null}, "ground_state": {"method": "r²SCAN+rVV10", "program": "dft", "energy_above_hull_meV_per_atom": 6, "magnetic_order": "antiferromagnetic"}, "notes_on_the_results": {"notes": ["The conductivity isn't settled, since the calculation gives its phonons a mean width of 20.1% of their frequencies, counting none as over 100%, which is too wide for the method, whose limit is 8%. That width may be the method's error, since the crystal has stiff bonds, with phonons up to 3639 cm⁻¹, and where such bonds swing, as in a molecular ion, this method can overstate four-phonon scattering. Without four-phonon scattering, whose calculated rates are unsure once they are so high, the mean width would be 3.7%. The fitted force constants give no imaginary phonon.", "Much of the heat would pass by tunnelling between modes, which this method overestimates in a crystal of weakly bound layers, chains or molecules. The solution itself came to 2.54 W/(m K), as a mean over directions. That and the figures below may be far off, and count as no values. In our tests, crystals that were too anharmonic mostly came out at 0.4 to 0.9 times their measured conductivities, but CuI at 4 times. The force constants were fitted to the forces in 40 randomly displaced supercells, with Born charges found by perturbation theory with PBEsol+U, on the crystal as relaxed in that, with a U of 7 eV on Cu.", "By direction, the solution came to 1.88 W/(m K) along a, 3.32 along b and 2.42 along c, and its principal values are 1.83, 2.46 and 3.32. The lowest lies 13° from the normal to b and c. The lowest isn't settled, since much of it is tunnelling between modes, which this method overestimates across weakly bound layers or chains.", "The heat capacity is 3.09 MJ/(m³ K). In displacements as large as classical thermal motion's, the cubic forces are 27% of the harmonic ones. The strongest bonds set that figure, which says little of a loosely held atom. Over all the modes, most of which carry little heat, the phonons' widths are on average 20.1% of their frequencies, and would be 3.7% without four-phonon scattering. Four-phonon collisions make 30% of the scattering of those that carry the heat.", "Half of the heat is carried by phonons below 60 cm⁻¹, and nine tenths below 202, in a spectrum that reaches 3639 and whose widest gap runs from 955 to 3479. Half is carried by free paths of over 6.8 nm, in modes that hold 1.1% of the heat capacity. Half is carried by phonons that are faster than 2.5 km/s, and half by those that live longer than 2.4 ps. These medians follow whichever modes still carry the heat, so more scattering can raise them.", "By frequency, 37% of the heat is carried below 50 cm⁻¹, and from there, in steps of 25 cm⁻¹, the shares are 23, 7, 4, 9, 5, 5 and 6%, with 5% above 225. By branch, counted from the lowest at each wavevector, the first 6 carry 18, 23, 24, 2, 1 and 0%, and the other 48 together 32%.", "These are the 8 modes with the largest shares of the heat on this mesh of 441 wavevectors, each with its number of equivalent wavevectors, its frequency, speed and lifetime, and their joint share: branch 3 at q = (1/9, 1/7, 0), ×4, 55 cm⁻¹, 5.3 km/s, 8.3 ps, 4.3%; branch 3 at q = (0, 1/7, 0), ×2, 45 cm⁻¹, 5.6 km/s, 11 ps, 4.0%; branch 3 at q = (1/9, 0, 0), ×2, 31 cm⁻¹, 4.7 km/s, 12 ps, 2.4%; branch 1 at q = (0, 1/7, 1/7), ×4, 29 cm⁻¹, 2.6 km/s, 13 ps, 1.9%; branch 3 at q = (0, 1/7, 1/7), ×4, 53 cm⁻¹, 4.8 km/s, 3.6 ps, 1.6%; branch 3 at q = (1/9, 1/7, −1/7), ×4, 60 cm⁻¹, 4.6 km/s, 4.3 ps, 1.6%; branch 2 at q = (0, 1/7, 1/7), ×4, 33 cm⁻¹, 2.7 km/s, 9.5 ps, 1.4%; branch 3 at q = (0, 0, 1/7), ×2, 36 cm⁻¹, 4.0 km/s, 6.7 ps, 1.4%. The modes nearest Γ also stand for the longer waves that the mesh misses, so their shares, and those of the lowest frequencies, depend on the mesh. The four-phonon rates are sampled at random, so the lifetime and share of a mode that is scattered mostly that way can be far off.", "It would be 35% higher without four-phonon scattering, the same with one isotope of each element, and the same by relaxation times, which treat every collision as resisting the flow. Tunnelling between modes gives 37% of it, or 0.94 W/(m K), which is left out of the shares of the heat above. Our own correction for the longest sound waves, which phono3py's mesh samples poorly, gives 8% of the conductivity. In grains of 100 nm, whose walls scatter every phonon, it is 2.31 W/(m K), or 91% as much. That includes 0.94 W/(m K) of tunnelling, which was calculated again with the walls' scattering added to the modes' widths. Of the heat in those grains, tunnelling aside, half is carried below 66 cm⁻¹ and nine tenths below 218, and the lowest three branches carry 60%. Tunnelling isn't calculated again for the mean values without four-phonon scattering and with one isotope of each element, but is held at 0.94 W/(m K).", "By the fitted force constants, the lowest optical mode at Γ is 90 cm⁻¹, with 70% of its kinetic energy on Cu (37% on Cu2 and 33% on Cu1) and 24% on Cl; and the lowest mode of the waves that double the cell, at q = (0, 0, 1/2), is 40 cm⁻¹, moving the atoms mostly along a, with 73% of its kinetic energy on Cu (37% on Cu2 and 36% on Cu1) and 21% on O (13% on O2). A mode can be low because its atoms are heavy, so these shares needn't show which atom is held most loosely.", "At 600 K its phonons are strongly damped. Heat then also shifts their frequencies, which is left out, and can change the value by a third or more. The widths and the four-phonon share may be too high, and the conductivity too low, since the crystal has stiff bonds, with phonons up to 3639 cm⁻¹, and where such bonds swing, as in a molecular ion, this method can overstate four-phonon scattering. Hydrogen's zero-point motion is large, and its effect on the force constants is left out. In our test, r²SCAN gave LiH 1.5 times its measured conductivity, and NaH 3 times a pressed pellet's.", "A separate calculation of its harmonic spectrum, by frozen waves, found no imaginary mode at its own wavevectors.", "The remaining notes are on the crystal's structure and ground state.", "The crystal lies 6 meV per atom above another structure of this formula, one from the Materials Project in space group P2_1/c."]}, "run_times": {"this_property": ["Drawing of randomly displaced supercells: 3 s on 4 vCPUs (AMD EPYC).", "r²SCAN+rVV10 single point, 44 runs (spin-polarised): from 18 s (144 atoms, 3 k-points) to 3.1 min (180 atoms, 12 k-points) on 16 vCPUs (AMD EPYC), summing to 45 min.", "PBEsol+U single point, 2 runs (36 atoms, 24 k-points, spin-polarised): 20 to 22 s each on 4 vCPUs (AMD EPYC).", "PBEsol+U search for the lowest filling of the orbitals (36 atoms, 8 k-points, spin-polarised, light settings): 37 s on 4 vCPUs (AMD EPYC).", "PBEsol+U relaxation, 2 runs (36 atoms, spin-polarised): 22 s (24 k-points, 8 steps) and 24 s (120 k-points, 2 steps) on 16 vCPUs (AMD EPYC).", "PBEsol+U single point with band energies, 2 runs (36 atoms, 120 k-points, spin-polarised): 30 s (bands at 43 k-points) and 49 s (bands at 85 k-points) on 16 vCPUs (AMD EPYC).", "PBEsol+U DFPT permittivity and Born charges with their ground state (36 atoms, 48 k-points, further k-points of its own for the field's response, spin-polarised): 51 s on 16 vCPUs (AMD EPYC).", "phono3py and FourPhonon, phonon Boltzmann transport with three-phonon scattering and randomly sampled four-phonon processes, after a fit of force constants to given forces (18 atoms, 441 three-phonon q-points): 6.2 min on 16 vCPUs (AMD EPYC).", "Together these used 15 vCPU-hours."]}}